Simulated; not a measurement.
{"formula": "K3Al2P3", "space_group": "P2_1/m", "property": "electric field gradients and quadrupole couplings", "method": {"name": "r²SCAN+rVV10", "program": "dft", "known_error": "In our tests on 74 crystals, 83 quadrupole couplings of various elements lay typically 10% from the measured ones, and within 25% four times in five, though small ones can be far off."}, "notes": ["The gradients are for atoms at rest. Vzz is the tensor's principal value of largest size. A coupling is the size of eQVzz/h, for the isotope's tabulated quadrupole moment Q (Stone, IAEA, INDC(NDS)-0833, 2021). A site's number counts its element's sites in the structure's order.", "The remaining notes are on the crystal's structure and ground state.", "The gap in r²SCAN+rVV10 is typically 20 to 30% too narrow, by our tests."], "structure": {"cell": {"a": 7.318, "b": 5.777, "c": 10.151, "beta": 110.19}, "sites": [["K", "2e", 0.0236, 0.25, 0.1474], ["K", "2e", 0.3633, 0.25, 0.9336], ["K", "2e", 0.9528, 0.25, 0.5833], ["Al", "4f", 0.4789, 0, 0.3435], ["P", "2e", 0.3168, 0.25, 0.467], ["P", "2e", 0.6644, 0.25, 0.2585], ["P", "2e", 0.7425, 0.25, 0.8182]], "relaxed_in": "r²SCAN+rVV10", "starting_structure": "a calculated one from the Open Quantum Materials Database"}, "values": {"sites": {"K1": {"Vzz_1e21_V_per_m2": -1.57, "asymmetry": 0.05, "isotope": "39K", "quadrupole_coupling_size_MHz": 2.29, "highest_NQR_line_MHz": 1.14}, "K2": {"Vzz_1e21_V_per_m2": -1.47, "asymmetry": 0.17, "isotope": "39K", "quadrupole_coupling_size_MHz": 2.14, "highest_NQR_line_MHz": 1.07}, "K3": {"Vzz_1e21_V_per_m2": -2.41, "asymmetry": 0.66, "isotope": "39K", "quadrupole_coupling_size_MHz": 3.51, "highest_NQR_line_MHz": 1.88}, "Al": {"Vzz_1e21_V_per_m2": -2.07, "asymmetry": 0.65, "Vzz_axis": "at 28° to its shortest bond (to P)", "isotope": "27Al", "quadrupole_coupling_size_MHz": 7.34, "highest_NQR_line_MHz": 2.06}, "P1": {"Vzz_1e21_V_per_m2": -2.52, "asymmetry": 0.32}, "P2": {"Vzz_1e21_V_per_m2": -3.23, "asymmetry": 0.28}, "P3": {"Vzz_1e21_V_per_m2": -3.03, "asymmetry": 0.14}}}, "ground_state": {"method": "r²SCAN+rVV10", "program": "dft", "energy_above_hull_meV_per_atom": 0, "magnetic_order": "none"}, "notes_on_the_results": {"notes": ["By Löwdin's projections, Al's p orbital along the axis of Vzz holds 0.64 electrons, and the two across it 0.61 each on average. These counts move charge from anions to cations, so they compare only between sites with like neighbours, and to about 0.03 electron. In our tests an imbalance of under 0.2 electron followed the gradient poorly."]}, "run_times": {"this_property": ["r²SCAN+rVV10 single point with electric field gradients (16 atoms, 96 k-points): 6 s on 16 vCPUs (Intel Xeon).", "r²SCAN+rVV10 single point (16 atoms, 96 k-points): 6 s on 16 vCPUs (AMD EPYC).", "Together these used 3.2 vCPU-minutes."]}}